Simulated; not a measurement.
{"title": "A matched pair for the selective deposition of Al₂O₃: AlMe₂(OiPr), with aniline as the inhibitor, on Ru(0001) and on Al₂O₃", "precursor": "AlMe₂(OiPr) [isopropoxodimethylaluminium]", "inhibitor": "aniline", "co-reactant": "H₂O [water]", "series": ["Selective deposition: each precursor, after aniline, on two surfaces. The first is bare Ru(0001), and the second is amorphous Al₂O₃ with 7.2 OH per nm²", "Selective deposition: AlMe₂(OiPr) [isopropoxodimethylaluminium], after each inhibitor, on two surfaces. The first is bare Ru(0001), and the second is amorphous Al₂O₃ with 7.2 OH per nm²"], "method": "Plane-wave PAW DFT, on periodic slabs. Learned potentials quenched any glass and proposed the poses and paths, and r²SCAN+rVV10 refined the lowest, so it gives the structures, bond lengths and charges. The other functionals' energies are single points on those structures, with hybrids only where the slab has a gap. A lower pose or path may exist, and only a few sorts of first reaction were searched. On a layer those were up to three sorts at what is left of the surface, and one attack on the inhibitor.", "known_errors": "Such calculations failed our test of whether they predict a measured selectivity. A kinetic rule, which we fixed beforehand, turned their energies into a call of growth on one surface, on the other, or with no selectivity. It was right for 22 of 50 published cases (44%), where always saying “no selectivity” is right for 25. Of the 25 selective cases it got 6 and had 3 backwards, and it called 9 of the other 25 selective. Where all the functionals agreed it was right for 19 of 38. On 24 further cases it got 11, as does that same guess. This tests the slabs, the energies and that rule together, and says nothing of any one energy's accuracy. The simpler comparisons of rates that are given here weren't tested themselves, and neither they nor the methods' agreement should be read as a forecast of whether or where a film grows. Each surface is one small, ideal patch, which is taken to stay as it is. A rate is that of the most reactive site that was found, however scarce, so a face with few such sites can seem as reactive as one with many. Steps, grain boundaries, dirt, later reactions, the precursor's decomposition in the gas and the growth of nuclei are left out, so a ratio of first steps' rates isn't a film's selectivity. This method's transition states missed our check against measurements: r²SCAN+rVV10 put 18 of 19, mostly of small molecules on silicon and metals, lower against the gas than experiments do, and was off by 0.38 eV on average (76% of their mean size, or 3.7 decades in a rate at 250 °C), and rev-vdW-DF2 by 0.30 eV (59%). A second check judged r²SCAN+rVV10's mean errors by pass marks that we fixed beforehand. Its measurements are mostly of small molecules, and its desorptions mostly of weakly bound ones, near 200 K. The 55 free-energy barriers to desorption from metals were 22% off, mostly too high, which passes, but is no better than guessing one value for all (rev-vdW-DF2 was 30% off, mostly too low, and misses). Without Au and Ag r²SCAN+rVV10's error is 32%, which would miss. The 31 on bare oxides and graphite were 18% off, which passes (rev-vdW-DF2 was 29% off, and misses). The 20 prefactors of desorption were 1.5 decades off, mostly too high, which only just passes, but is no better than guessing one value for all. The 16 free-energy barriers to a first reaction on metals were 26% off, mostly too low, which misses (rev-vdW-DF2 was 26% off, mostly too low, and misses). The 14 free-energy barriers to a layer's decomposition on metals were 51% off, mostly too high, which misses, and is no better than guessing one value for all (rev-vdW-DF2 was 50% off, and misses). The worst was four times too high, in a perfect layer that left its fragments no free site, and 3 more layers gave no value. The 10 chances that a precursor reacts at a collision were 4.2 decades off, too high in 8, which misses, and is no better than guessing one value for all (rev-vdW-DF2 was 4.0 decades off, too high in 8, and misses). About half of those references are our estimates from the dose that saturates a face, whereas the calculation is for its best site. The 12 chances that H₂ or CH₄ reacts at a collision with a metal were 1.6 decades off, too high in 12, which passes (rev-vdW-DF2 was 1.0 decades off, too high in 10, and passes). The 43 full layers' densities were 27% off, which misses. On metals the outcome was right for 42 of 43 molecules that react on heating, and 18 of 27 that leave whole, which misses. Another 5 of its slowest cases hadn't ended. No rate was checked for a precursor of Mo, Ru or Hf, on a native oxide, or for any precursor on a layer. The Al₂O₃ slab isn't in its lowest form. The values here count from the slab as it was prepared, unless they say otherwise.", "definitions": "Energies are electronic ones, in eV, with no zero-point term. A binding energy, a top and a reaction energy count from the surface and the molecule apart, and are negative where they lie lower. A reaction's top is its highest saddle, or what stands in for one, and its products may lie higher still. Its barrier is that top above the whole molecule's bound state, as it's given. No barrier was searched between that state and the gas or a path's start, so the desorption barrier is taken as the binding's size. A reaction's values are those of the site where its path was followed, and its product may lie lower at another. A table of the fastest reaction's rates takes each method's own fastest at each temperature. But on a layer each reaction's way in from the gas was followed too, and gives the top where it's the harder step. A layer's loss counts from the intact layer, with any co-reactant apart. It's that of one of the better-held molecules, so a weaker one may go sooner, and the last ones later. A method that has no value for it is given r²SCAN+rVV10's in the fates. Those and the uptakes are a freshly dosed layer's, before any co-reactant. A star marks what is bound to the surface, and ·H a molecule or ligand that has taken up a hydrogen.", "rates": {"about": "Rates are by transition-state theory, from each named method's energies on r²SCAN+rVV10's structures, with a value for each temperature. The spread is the range of the methods' logarithms. rev-vdW-DF2 and optB88-vdW are close kin, so their agreement shows little. Gases are ideal, with their translation, rigid rotation, symmetry number and spin. Calculated vibrations are r²SCAN+rVV10's harmonic ones, of the whole molecule and of the surface's light atoms that it engages. A small imaginary one counts as real, and any under 50 cm⁻¹ is raised to that. Estimated vibrations come from a rule of ours, which turns a gas's rigid motions into soft vibrations and is fitted to calculated ones, so their prefactors are only typical ones. On 919 calculated states, most of them outside that fit, it misses the free energy's thermal part by 12% on average (about 13-fold in a rate at 280 °C), and by far more with bulky ligands, so it's shifted to match a like calculated state where there is one. For a bulky precursor that is bonded or reacting on an insulator's layer, that shift instead comes from fits of ours to how tightly its structure is held, made on about 4,000 calculated states. With each face left out in turn, they miss those states' thermal part by 5% on average (about threefold in a rate at 250 °C). They're less sure in the most crowded states, and at a top that is no saddle. On a conductor's layer the same fits are used, and are less sure, since they were made on insulators. They're corrected there by half of their mean miss on the clean face, for that precursor or else for others. Every site is taken to cover 0.2 nm², to match the calculated one, to ignore its neighbours and to trap each molecule that strikes it while it's empty. Desorption follows from that by detailed balance. “At once” marks a constant over kT/h, about 10¹³ s⁻¹, where this theory fails and no spread is given. A reaction's rate is how fast an unreacted site is converted for good, if that were its only reaction. A product can fall back until its by-product leaves, or until a further step uses it up, which is assumed to take a second. Only the time that a site spends unreacted is counted, so a rate can exceed that step's. A reaction with no barrier, whose product lies below the bound molecule, is taken straight from the gas, with no wait as that molecule, so its rate is an upper limit. A layer's group that leaves as a molecule counts as lost only once it's in the gas. An H atom that splits off an arriving molecule on a metal is assumed not to return. The rate includes the wait for a molecule, so it can't exceed the collisions, and methods that all reach that limit may still differ on the barrier. Tunnelling, other conformers and a weakly bound molecule's free gliding are left out, so the spread isn't the whole error. These are single steps on an ideal face, and not rates of growth.", "celsius": [150, 250, 350], "pressures_Pa": {"precursor": 10, "inhibitor": 100, "co-reactant": 100}}, "surfaces": {"Ru(0001)": {"is": "bare Ru(0001)", "work_function_eV": {"r²SCAN+rVV10": 5.15}}, "Al₂O₃": {"is": "amorphous Al₂O₃ with 7.2 OH per nm²", "note": "This is one patch of 1.1 nm² of one glass, whose sites differ from each other and from other patches'.", "slab's_band_edges_from_the_vacuum_eV": {"r²SCAN+rVV10": {"highest_filled": -6.72, "lowest_empty": -2.14}, "HSE06-D3(BJ)": {"highest_filled": -7.6, "lowest_empty": -1.92}}}}, "precursor_on_the_clean_surfaces": {"Ru(0001)": {"cell": "1.01 nm², 64 atoms before the gas, 3×3 k-points and 540 eV", "whole_molecule": {"held_by": "3 bonds between its Al and the face's Ru, 1 bond between its O and the face's Ru and 2 bonds between its C and the face's Ru", "shortest_distances_Å": {"its Al to the face's Ru": 2.53, "its O to the face's Ru": 2.18, "its C to the face's Ru": 2.53}, "its_most_stretched_bond": "Al–O, by 4%", "bader_charge_of_the_bound_molecule_e": 0.25, "binding_energy_eV": {"r²SCAN+rVV10": -2.57, "rev-vdW-DF2": -2.02, "optB88-vdW": -1.97, "spread": "0.60 eV (23%)"}, "vibrations": "calculated", "desorption": {"log10_prefactor_per_second_at_250_C": 20.0, "log10_rate_constant_per_second": {"r²SCAN+rVV10": [-10.5, -4.7, -0.7], "rev-vdW-DF2": [-3.9, 0.7, 3.7], "optB88-vdW": [-3.4, 1.1, 4.1], "spread": [7.1, 5.8, 4.8]}}}, "fastest_reaction_by_r²SCAN+rVV10_at_250_C": {"equation": "AlMe₂(OiPr) → AlMe(OiPr)* + Me*", "doubts": ["Some of these results are doubtful; see the notes after them."], "sort": "scission of its Al–Me bond", "bader_charge_of_the_gas's_atoms_at_its_end_e": 0.3, "reaction_energy_eV": {"r²SCAN+rVV10": -3.15, "rev-vdW-DF2": -2.71, "optB88-vdW": -2.61, "spread": "0.54 eV (17%)"}, "vibrations": "calculated", "notes_on_the_results": {"doubts": ["No barrier was found on the path to its product, so its rate is an upper limit.", "Its reaction energy is that of a lower form of the product, to which no way was calculated."]}}, "log10_rate_of_the_fastest_reaction_per_site_per_second": {"r²SCAN+rVV10": [4.4, 4.3, 4.3], "rev-vdW-DF2": [4.4, 4.3, 4.3], "optB88-vdW": [4.4, 4.3, 4.3], "spread": [0.0, 0.0, 0.0]}, "other_reactions": [{"equation": "AlMe₂(OiPr) → C₅H₁₂AlO* + H*, by C–H scission", "notes_on_the_results": {"doubts": ["No path was found."]}}]}, "Al₂O₃": {"cell": "1.11 nm², 111 atoms before the gas, 1×1 k-points and 540 eV", "doubts": ["Some of these results are doubtful; see the notes after them."], "whole_molecule": {"held_by": "1 bond between its O and the face's Al and 1 bond between its Al and the face's O", "shortest_distances_Å": {"its O to the face's Al": 1.88, "its Al to the face's O": 1.89}, "its_most_stretched_bond": "Al–O, by 11%", "bader_charge_of_the_bound_molecule_e": 0.01, "binding_energy_eV": {"r²SCAN+rVV10": -2.67, "rev-vdW-DF2": -2.31, "optB88-vdW": -2.59, "HSE06-D3(BJ)": -2.67, "ωB97M-V": -2.74, "spread": "0.43 eV (16%)"}, "vibrations": "calculated", "desorption": {"log10_prefactor_per_second_at_250_C": 21.2, "log10_rate_constant_per_second": {"r²SCAN+rVV10": [-8.7, -3.0, 0.9], "rev-vdW-DF2": [-4.4, 0.5, 3.8], "optB88-vdW": [-7.8, -2.2, 1.5], "HSE06-D3(BJ)": [-8.7, -3.0, 0.9], "ωB97M-V": [-9.6, -3.7, 0.3], "spread": [5.2, 4.2, 3.5]}}}, "fastest_reaction_by_r²SCAN+rVV10_at_250_C": {"equation": "O–H* + AlMe₂(OiPr) → O–AlMe₂* + iPrOH", "doubts": ["Some of these results are doubtful; see the notes after them."], "sort": "exchange of its OiPr with the face's O–H", "lengths_at_its_top_Å": {"O–H, parting": 1.25, "H–O, forming": 1.18, "Al–O, forming": 1.83}, "barrier_eV": {"r²SCAN+rVV10": 0.25, "rev-vdW-DF2": 0.15, "optB88-vdW": 0.18, "HSE06-D3(BJ)": 0.25, "ωB97M-V": 0.41, "spread": "0.26 eV (104%)"}, "top_eV": {"r²SCAN+rVV10": -2.41, "rev-vdW-DF2": -2.15, "optB88-vdW": -2.41, "HSE06-D3(BJ)": -2.41, "ωB97M-V": -2.33, "spread": "0.26 eV (11%)"}, "reaction_energy_with_the_by_product_in_the_gas_eV": {"r²SCAN+rVV10": -1.79, "rev-vdW-DF2": -1.56, "optB88-vdW": -1.71, "HSE06-D3(BJ)": -1.85, "ωB97M-V": -1.8, "spread": "0.29 eV (16%)"}, "desorption_barrier_of_the_by_product_eV": {"r²SCAN+rVV10": 0.62, "rev-vdW-DF2": 0.61, "optB88-vdW": 0.71, "HSE06-D3(BJ)": 0.56, "ωB97M-V": 0.56, "spread": "0.15 eV (24%)"}, "vibrations": "calculated and estimated", "log10_prefactor_per_second_at_250_C": 13.7, "notes_on_the_results": {"doubts": ["A neighbouring proton served, and at the path's end its group hasn't got the reacting group's own in return.", "Its top has no imaginary vibration among the atoms that were moved, so it's very flat, or needs more of the face to move."]}}, "log10_rate_of_the_fastest_reaction_per_site_per_second": {"r²SCAN+rVV10": [4.4, 4.3, 4.3], "rev-vdW-DF2": [4.4, 4.3, 4.3], "optB88-vdW": [4.4, 4.3, 4.3], "HSE06-D3(BJ)": [4.4, 4.3, 4.3], "ωB97M-V": [4.4, 4.3, 4.3], "spread": [0.0, 0.0, 0.0]}, "other_reactions": [{"equation": "AlMe₂(OiPr) → AlC₅H₁₃O(H)*, with what it took from the face in brackets", "r²SCAN+rVV10": {"reaction_energy_eV": -2.57}, "notes_on_the_results": {"doubts": ["No barrier was found.", "At 250 °C its product mostly falls back."]}}, {"equation": "O–H* + AlMe₂(OiPr) → O–AlMe(OiPr)* + CH₄", "r²SCAN+rVV10": {"top_eV": -1.9, "reaction_energy_with_the_by_product_in_the_gas_eV": -3.25}}], "notes_on_the_results": {"doubts": ["One of the face's protons moved to, or well towards, another atom under the bound molecule. The binding includes that, and no barrier to it was searched for."]}}}, "inhibitor_on_the_clean_surfaces": {"Ru(0001)": {"cell": "1.01 nm², 64 atoms before the gas, 3×3 k-points and 510 eV", "whole_molecule": {"held_by": "3 bonds between its C and the face's Ru and 1 bond between its N and the face's Ru", "shortest_distances_Å": {"its C to the face's Ru": 2.15, "its N to the face's Ru": 2.21}, "its_most_stretched_bond": "C–C, by 4%", "bader_charge_of_the_bound_molecule_e": -0.29, "binding_energy_eV": {"r²SCAN+rVV10": -3.48, "rev-vdW-DF2": -3.03, "optB88-vdW": -2.75, "spread": "0.73 eV (21%)"}, "vibrations": "calculated", "desorption": {"log10_prefactor_per_second_at_250_C": 19.0, "log10_rate_constant_per_second": {"r²SCAN+rVV10": [-22.2, -14.3, -8.9], "rev-vdW-DF2": [-16.8, -10.0, -5.3], "optB88-vdW": [-13.5, -7.2, -3.0], "spread": [8.7, 7.1, 5.9]}}}, "fastest_reaction_by_r²SCAN+rVV10_at_250_C": {"equation": "aniline → NHPh* + H*, by N–H scission", "doubts": ["Some of these results are doubtful; see the notes after them."], "sort": "scission of its N–H bond", "lengths_at_its_top_Å": {"N–H, parting": 1.45}, "bader_charge_of_the_gas's_atoms_at_its_end_e": -1.01, "barrier_eV": {"r²SCAN+rVV10": 0.95, "rev-vdW-DF2": 0.91, "optB88-vdW": 0.94, "spread": "0.04 eV (4%)"}, "top_eV": {"r²SCAN+rVV10": -2.53, "rev-vdW-DF2": -2.12, "optB88-vdW": -1.8, "spread": "0.73 eV (29%)"}, "reaction_energy_eV": {"r²SCAN+rVV10": -3.47, "rev-vdW-DF2": -3.03, "optB88-vdW": -2.73, "spread": "0.74 eV (21%)"}, "vibrations": "calculated and estimated", "log10_prefactor_per_second_at_250_C": 13.3, "notes_on_the_results": {"doubts": ["By r²SCAN+rVV10 at 250 °C its H could return within a second, so its rate holds only if that H is carried off.", "Its reaction energy is that of a lower form of the product, to which no way was calculated."]}}, "log10_rate_of_the_fastest_reaction_per_site_per_second": {"r²SCAN+rVV10": [4.1, 5.3, 5.3], "rev-vdW-DF2": [5.3, 5.3], "optB88-vdW": [4.2, 5.3, 5.3]}, "other_reactions": [{"equation": "aniline → C₆H₆N* + H*, by C–H scission", "r²SCAN+rVV10": {"reaction_energy_eV": -3.14}}]}, "Al₂O₃": {"cell": "1.11 nm², 111 atoms before the gas, 1×1 k-points and 540 eV", "whole_molecule": {"held_by": "1 bond between its N and the face's Al", "shortest_distances_Å": {"its N to the face's Al": 2.1}, "its_most_stretched_bond": "N–C, by 3%", "bader_charge_of_the_bound_molecule_e": 0.04, "binding_energy_eV": {"r²SCAN+rVV10": -1.44, "rev-vdW-DF2": -1.32, "optB88-vdW": -1.52, "HSE06-D3(BJ)": -1.51, "ωB97M-V": -1.55, "spread": "0.23 eV (16%)"}, "vibrations": "calculated", "desorption": {"log10_prefactor_per_second_at_250_C": 18.0, "log10_rate_constant_per_second": {"r²SCAN+rVV10": [2.4, 5.4, 7.4], "rev-vdW-DF2": [3.9, 6.6, 8.4], "optB88-vdW": [1.5, 4.7, 6.8], "HSE06-D3(BJ)": [1.7, 4.8, 6.9], "ωB97M-V": [4.5, 6.6]}}}, "fastest_reaction_by_r²SCAN+rVV10_at_250_C": {"equation": "OH* + aniline → NHPh* + H₂O", "sort": "condensation of its N–H with the face's O–H group", "lengths_at_its_top_Å": {"N–H, parting": 1.31, "H–O, forming": 1.21, "Al–N, forming": 1.96}, "barrier_eV": {"r²SCAN+rVV10": 1.57, "rev-vdW-DF2": 1.55, "optB88-vdW": 1.61, "ωB97M-V": 1.75}, "top_eV": {"r²SCAN+rVV10": 0.12, "rev-vdW-DF2": 0.23, "optB88-vdW": 0.08, "HSE06-D3(BJ)": 0.09, "ωB97M-V": 0.2, "spread": "0.15 eV (125%)"}, "reaction_energy_with_the_by_product_in_the_gas_eV": {"r²SCAN+rVV10": 0.28, "rev-vdW-DF2": 0.31, "optB88-vdW": 0.21, "HSE06-D3(BJ)": 0.16, "ωB97M-V": 0.24, "spread": "0.15 eV (54%)"}, "the_same_with_the_product_settled_to_a_lower_form_which_the_rates_do_not_use_eV": {"r²SCAN+rVV10": 0.14, "rev-vdW-DF2": 0.18, "optB88-vdW": 0.05, "HSE06-D3(BJ)": -0.06, "ωB97M-V": 0.05, "spread": "0.24 eV (171%)"}, "desorption_barrier_of_the_by_product_eV": {"r²SCAN+rVV10": 0.61, "rev-vdW-DF2": 0.57, "optB88-vdW": 0.6, "HSE06-D3(BJ)": 0.6, "ωB97M-V": 0.57, "spread": "0.04 eV (7%)"}, "vibrations": "calculated", "log10_prefactor_per_second_at_250_C": 12.6}, "log10_rate_of_the_fastest_reaction_per_site_per_second": {"rev-vdW-DF2": [-4.4, -2.4, -2.0], "optB88-vdW": [-5.0, -1.7, -0.8], "HSE06-D3(BJ)": [-4.9, -1.7, -0.9], "ωB97M-V": [-6.7, -3.1, -1.8]}, "other_reactions": [{"equation": "aniline → NHPh* + H*, by N–H scission", "r²SCAN+rVV10": {"reaction_energy_eV": -0.71}, "notes_on_the_results": {"doubts": ["At 250 °C its product mostly falls back."]}}]}}, "inhibitor_layers": {"Ru(0001)": {"form": "a layer of C₆H₆N from aniline, held by N–Ru and C–Ru bonds (aniline → C₆H₆N* + ½ H₂)", "molecules_in_the_cell": 3, "molecules_per_nm2": 1.9, "height_Å": 2.6, "bonds_to_the_face": {"N–Ru": {"for_each_molecule": 1.0, "mean_Å": 2.14}, "C–Ru": {"for_each_molecule": 4.7, "mean_Å": 2.28}}, "share_of_the_face_hidden_from_above": 0.74, "widest_opening_from_above_Å": 3.6, "widest_opening_with_one_missing_Å": 6.8, "energy_of_adding_the_first_eV": {"r²SCAN+rVV10": -2.85, "rev-vdW-DF2": -2.47, "optB88-vdW": -2.26, "spread": "0.59 eV (21%)"}, "loss_by_H₂O": {"equation": "C₆H₆N* + H₂O → aniline + OH*", "doubts": ["Some of these results are doubtful; see the notes after them."], "top_eV": {"rev-vdW-DF2": -0.77, "optB88-vdW": -0.76}, "note": "In r²SCAN+rVV10 its top is crossed far faster than this, and the rate is set by the escape of what leaves.", "reaction_energy_with_the_by_product_adsorbed_eV": {"rev-vdW-DF2": -0.86, "optB88-vdW": -0.87}, "reaction_energy_with_the_by_product_in_the_gas_eV": {"r²SCAN+rVV10": 2.12, "rev-vdW-DF2": 1.84, "optB88-vdW": 1.59, "spread": "0.53 eV (25%)"}, "the_same_with_the_product_settled_to_a_lower_form_which_the_rates_do_not_use_eV": {"r²SCAN+rVV10": 1.93, "rev-vdW-DF2": 1.71, "optB88-vdW": 1.5, "spread": "0.43 eV (22%)"}, "vibrations": "calculated", "notes_on_the_results": {"doubts": ["The layer is crowded, in that its weakest molecule gains 0.5 eV less than a lone one in r²SCAN+rVV10. Any one molecule's loss can relieve that, so a fast loss may only thin the layer."]}}}, "Al₂O₃": {"form": "a layer of C₆H₆N from aniline, held by N–Al bonds, in place of some of the face's OH (aniline + OH* → C₆H₆N* + H₂O)", "molecules_in_the_cell": 5, "molecules_per_nm2": 4.5, "height_Å": 4.5, "bonds_to_the_face": {"N–Al": {"for_each_molecule": 1.4, "mean_Å": 1.93}}, "hydrogen_bonds": {"the face's O–H to its N": {"for_each_molecule": 0.4, "mean_Å": 2.1}}, "share_of_the_face_hidden_from_above": 0.94, "widest_opening_from_above_Å": 1.5, "widest_opening_with_one_missing_Å": 2.7, "face's_protons_left_in_the_cell": {"O–H": 3}, "energy_of_adding_the_first_eV": {"r²SCAN+rVV10": 0.14, "rev-vdW-DF2": 0.19, "optB88-vdW": 0.05, "HSE06-D3(BJ)": -0.06, "ωB97M-V": 0.06, "spread": "0.25 eV (179%)"}, "loss_by_heat": {"equation": "C₆H₆N* + H* → aniline", "doubts": ["Some of these results are doubtful; see the notes after them."], "top_eV": {"r²SCAN+rVV10": 0.21, "rev-vdW-DF2": 0.16, "optB88-vdW": 0.16, "HSE06-D3(BJ)": 0.21, "ωB97M-V": 0.24, "spread": "0.08 eV (38%)"}, "note": "In r²SCAN+rVV10 its top is crossed far faster than this, and the rate is set by the escape of what leaves.", "reaction_energy_with_the_by_product_adsorbed_eV": {"r²SCAN+rVV10": -0.53, "rev-vdW-DF2": -0.49, "optB88-vdW": -0.52, "HSE06-D3(BJ)": -0.57, "ωB97M-V": -0.64, "spread": "0.15 eV (28%)"}, "reaction_energy_with_the_by_product_in_the_gas_eV": {"r²SCAN+rVV10": 1.11, "rev-vdW-DF2": 1.03, "optB88-vdW": 1.32, "HSE06-D3(BJ)": 1.11, "ωB97M-V": 1.23, "spread": "0.29 eV (26%)"}, "vibrations": "calculated", "log10_rate_per_molecule_per_second": {"r²SCAN+rVV10": [0.8, 4.2, 6.6], "rev-vdW-DF2": [2.2, 5.4, 7.5], "optB88-vdW": [-1.5, 2.4, 5.0], "HSE06-D3(BJ)": [0.4, 3.9, 6.3], "ωB97M-V": [-1.8, 2.1, 4.8], "spread": [4.0, 3.3, 2.7]}, "notes_on_the_results": {"doubts": ["The layer is crowded, in that its weakest molecule gains 0.3 eV less than a lone one in r²SCAN+rVV10. Any one molecule's loss can relieve that, so a fast loss may only thin the layer."]}}, "loss_by_H₂O": {"equation": "C₆H₆N* + H₂O → aniline + OH*", "doubts": ["Some of these results are doubtful; see the notes after them."], "top_eV": {"r²SCAN+rVV10": 0.33, "rev-vdW-DF2": 0.37, "optB88-vdW": 0.35, "HSE06-D3(BJ)": 0.49, "ωB97M-V": 0.48, "spread": "0.16 eV (48%)"}, "reaction_energy_with_the_by_product_in_the_gas_eV": {"r²SCAN+rVV10": -0.2, "rev-vdW-DF2": -0.22, "optB88-vdW": -0.02, "HSE06-D3(BJ)": -0.06, "ωB97M-V": 0.0, "spread": "0.22 eV (110%)"}, "vibrations": "calculated", "notes_on_the_results": {"doubts": ["A stretch of its way has no located saddle, and a higher one may lie there.", "The layer is crowded, in that its weakest molecule gains 0.3 eV less than a lone one in r²SCAN+rVV10. Any one molecule's loss can relieve that, so a fast loss may only thin the layer."]}}, "notes_on_the_results": {"doubts": ["At 200 °C, with the inhibitor at 100 Pa and what it gives off at 0.1 Pa, this layer's free energy is about 1.2 eV a cell above that of the clean face, by r²SCAN+rVV10 and a lone molecule's thermal terms. So it would fill only with more of the inhibitor, or less of that gas."]}}}, "precursor_on_a_full_layer": {"Ru(0001)": {"cell": "1.57 nm², with 139 atoms in the slab and its layer, 2×2 k-points and a cutoff of 540 eV", "not_searched": ["The clean face's reaction AlMe₂(OiPr) → C₅H₁₂AlO* + H*, by C–H scission wasn't searched here.", "The products of an attack at the N that anchors the inhibitor, with a ligand going to the face's Ru didn't keep their bonds as DFT relaxed them."], "whole_molecule": {"held_by": "bonding of its Al to an inhibitor's N", "shortest_distances_Å": {"its Al to an inhibitor's N": 1.93}, "bader_charge_of_the_bound_molecule_e": 0.04, "binding_energy_eV": {"r²SCAN+rVV10": -2.05, "rev-vdW-DF2": -1.65, "optB88-vdW": -1.85, "spread": "0.40 eV (20%)"}, "vibrations": "estimated", "desorption": {"log10_prefactor_per_second_at_250_C": 21.0, "log10_rate_constant_per_second": {"r²SCAN+rVV10": [-2.6, 1.9, 5.0], "rev-vdW-DF2": [2.2, 5.8, 8.2], "optB88-vdW": [-0.2, 3.9, 6.6], "spread": [4.8, 3.9, 3.2]}}}, "fastest_reaction_by_r²SCAN+rVV10_at_250_C": {"equation": "AlMe₂(OiPr) → AlMe(OiPr)* + Me*", "doubts": ["Some of these results are doubtful; see the notes after them."], "sort": "scission of its Al–Me bond", "lengths_at_its_top_Å": {"Al–C, parting": 2.58}, "barrier_eV": {"r²SCAN+rVV10": 0.59, "rev-vdW-DF2": 0.62, "optB88-vdW": 0.78, "spread": "0.19 eV (32%)"}, "top_eV": {"r²SCAN+rVV10": -1.46, "rev-vdW-DF2": -1.02, "optB88-vdW": -1.07, "spread": "0.44 eV (30%)"}, "reaction_energy_eV": {"r²SCAN+rVV10": -1.61, "rev-vdW-DF2": -1.22, "optB88-vdW": -1.28, "spread": "0.39 eV (24%)"}, "vibrations": "estimated", "log10_prefactor_per_second_at_250_C": 11.8, "notes_on_the_results": {"doubts": ["By r²SCAN+rVV10 at 250 °C its product mostly falls back, so its rate rests on the assumed further step, and would be higher if that is quicker."]}}, "log10_rate_of_the_fastest_reaction_per_site_per_second": {"r²SCAN+rVV10": [-5.7, -4.7, -4.8], "rev-vdW-DF2": [-5.6, -6.1, -7.8], "optB88-vdW": [-7.2, -6.0, -7.4], "spread": [1.4, 3.0]}}, "Al₂O₃": {"note": "These take the layer as given, though r²SCAN+rVV10 doesn't show it to stay at 150 or 250 or 350 °C.", "cell": "1.11 nm², with 166 atoms in the slab and its layer, 1×1 k-points and a cutoff of 540 eV", "not_searched": ["The clean face's reaction AlMe₂(OiPr) → AlC₅H₁₃O(H)*, with what it took from the face in brackets wasn't searched here."], "whole_molecule": {"held_by": "no bond or hydrogen bond, going by distances", "shortest_distances_Å": {"its Al to an inhibitor's H": 2.89}, "height_of_its_Al_above_the_undisturbed_layer's_highest_heavy_atom_Å": 2.4, "bader_charge_of_the_bound_molecule_e": 0.0, "binding_energy_eV": {"r²SCAN+rVV10": -0.53, "rev-vdW-DF2": -0.46, "optB88-vdW": -0.69, "HSE06-D3(BJ)": -0.56, "ωB97M-V": -0.61, "spread": "0.23 eV (43%)"}, "vibrations": "estimated", "desorption": {"log10_rate_constant_per_second": {"r²SCAN+rVV10": [12.6, "at once", "at once"], "rev-vdW-DF2": ["at once", "at once", "at once"], "optB88-vdW": [10.6, 12.0, 12.9], "HSE06-D3(BJ)": [12.2, "at once", "at once"], "ωB97M-V": [11.7, 12.8, "at once"]}}}, "fastest_reaction_by_r²SCAN+rVV10_at_250_C": {"equation": "O–H* + AlMe₂(OiPr) → O–AlMe(OiPr)* + CH₄", "doubts": ["Some of these results are doubtful; see the notes after them."], "sort": "exchange of its Me with the face's O–H", "lengths_at_its_top_Å": {"O–H, parting": 1.21, "Al–C, parting": 2.04, "H–C, forming": 1.41, "Al–O, forming": 2.96}, "barrier_eV": {"rev-vdW-DF2": 1.45, "optB88-vdW": 1.4, "HSE06-D3(BJ)": 1.3, "ωB97M-V": 1.14}, "top_eV": {"r²SCAN+rVV10": 0.66, "rev-vdW-DF2": 0.98, "optB88-vdW": 0.7, "HSE06-D3(BJ)": 0.74, "ωB97M-V": 0.53, "spread": "0.45 eV (68%)"}, "reaction_energy_with_the_by_product_in_the_gas_eV": {"r²SCAN+rVV10": -1.25, "rev-vdW-DF2": -0.9, "HSE06-D3(BJ)": -1.18, "ωB97M-V": -1.53}, "vibrations": "calculated and estimated", "log10_prefactor_per_second_at_250_C": 8.4, "notes_on_the_results": {"doubts": ["In the learned potential its products didn't keep the equation's bonds while they lay together on the surface, so only their energy apart is given.", "Other bonds changed too, or an inhibitor was pushed up, and the energies include that."]}}, "log10_rate_of_the_fastest_reaction_per_site_per_second": {"r²SCAN+rVV10": [-13.3, -11.7, -10.6], "rev-vdW-DF2": [-17.1, -14.8, -13.2], "optB88-vdW": [-13.7, -12.1, -11.0], "HSE06-D3(BJ)": [-14.2, -12.5, -11.3], "ωB97M-V": [-11.7, -10.4, -9.6], "spread": [5.4, 4.4, 3.6]}, "other_reactions": [{"equation": "O–H* + AlMe₂(OiPr) → O–AlMe₂* + iPrOH", "doubts": ["Its way in between the inhibitors wasn't followed all the way from the gas, and may have a higher point."], "r²SCAN+rVV10": {"reaction_energy_with_the_by_product_in_the_gas_eV": -0.61}}, {"equation": "[C₆H₆N]* + AlMe₂(OiPr) → Me* + [C₆H₆N]AlMe(OiPr), where the inhibitor's group is in square brackets", "doubts": ["Its way in between the inhibitors wasn't followed all the way from the gas, and may have a higher point.", "Some of these results are doubtful; see the notes after them."], "r²SCAN+rVV10": {"top_eV": 2.22, "reaction_energy_with_the_by_product_in_the_gas_eV": 0.58}, "notes_on_the_results": {"doubts": ["Its saddle wasn't followed down to the reactants and the products."]}}]}}, "precursor_on_a_layer_with_one_molecule_missing": {"Ru(0001)": {"cell": "1.57 nm², with 126 atoms in the slab and its layer, 2×2 k-points and a cutoff of 540 eV", "not_searched": ["No further reaction was searched, since in the learned potential the precursor reacts freely with the face itself."], "whole_molecule": {"held_by": "bonding of its Al to the face's Ru, bonding of its C to the face's Ru and bonding of its O to the face's Ru", "shortest_distances_Å": {"its C to the face's Ru": 2.25, "its Al to the face's Ru": 2.55}, "height_of_its_Al_above_the_undisturbed_layer's_highest_heavy_atom_Å": -0.1, "bader_charge_of_the_bound_molecule_e": 0.24, "binding_energy_eV": {"r²SCAN+rVV10": -2.49, "rev-vdW-DF2": -2.04, "optB88-vdW": -2.08, "spread": "0.45 eV (18%)"}, "vibrations": "estimated", "desorption": {"log10_prefactor_per_second_at_250_C": 20.0, "log10_rate_constant_per_second": {"r²SCAN+rVV10": [-8.9, -3.3, 0.4], "rev-vdW-DF2": [-3.5, 1.0, 4.1], "optB88-vdW": [-4.0, 0.6, 3.7], "spread": [5.4, 4.3, 3.7]}}}, "fastest_reaction_by_r²SCAN+rVV10_at_250_C": {"equation": "AlMe₂(OiPr) → its products* (Al–C parted)", "doubts": ["Some of these results are doubtful; see the notes after them."], "sort": "the reaction of a pose as DFT relaxed it", "reaction_energy_eV": {"r²SCAN+rVV10": -2.78, "rev-vdW-DF2": -2.35, "optB88-vdW": -2.34, "spread": "0.44 eV (16%)"}, "vibrations": "estimated", "notes_on_the_results": {"doubts": ["No barrier was found on the path to its product, so its rate is an upper limit.", "That nothing hinders its way from the gas is the learned potential's finding alone."]}}, "log10_rate_of_the_fastest_reaction_per_site_per_second": {"r²SCAN+rVV10": [4.4, 4.3, 4.3], "rev-vdW-DF2": [4.4, 4.3, 2.8], "optB88-vdW": [4.4, 4.3, 2.8], "spread": [0.0, 0.0, 1.5]}}, "Al₂O₃": {"note": "These take the layer as given, though r²SCAN+rVV10 doesn't show it to stay at 150 or 250 or 350 °C.", "cell": "1.11 nm², with 155 atoms in the slab and its layer, 1×1 k-points and a cutoff of 540 eV", "not_searched": ["The clean face's reaction AlMe₂(OiPr) → AlC₅H₁₃O(H)*, with what it took from the face in brackets wasn't searched here."], "whole_molecule": {"held_by": "bonding of its Al to an inhibitor's N", "shortest_distances_Å": {"its Al to an inhibitor's N": 2.05}, "height_of_its_Al_above_the_undisturbed_layer's_highest_heavy_atom_Å": -2.0, "bader_charge_of_the_bound_molecule_e": 0.0, "binding_energy_eV": {"r²SCAN+rVV10": -1.04, "rev-vdW-DF2": -0.82, "optB88-vdW": -1.13, "HSE06-D3(BJ)": -1.06, "ωB97M-V": -1.18, "spread": "0.36 eV (35%)"}, "vibrations": "estimated", "desorption": {"log10_prefactor_per_second_at_250_C": 20.7, "log10_rate_constant_per_second": {"r²SCAN+rVV10": [9.7, 11.8, "at once"], "rev-vdW-DF2": [12.3, "at once", "at once"], "optB88-vdW": [8.6, 10.9, 12.4], "HSE06-D3(BJ)": [9.4, 11.6, 13.0], "ωB97M-V": [7.9, 10.4, 12.0], "spread": [4.4, null, null]}}}, "fastest_reaction_by_r²SCAN+rVV10_at_250_C": {"equation": "O–H* + AlMe₂(OiPr) → O–AlMe(OiPr)* + CH₄", "doubts": ["Some of these results are doubtful; see the notes after them."], "sort": "exchange of its Me with the face's O–H", "lengths_at_its_top_Å": {"O–H, parting": 1.23, "Al–C, parting": 2.12, "H–C, forming": 1.47, "Al–O, forming": 1.99}, "barrier_eV": {"r²SCAN+rVV10": 0.59, "rev-vdW-DF2": 0.61, "optB88-vdW": 0.7, "HSE06-D3(BJ)": 0.66, "ωB97M-V": 0.62, "spread": "0.11 eV (19%)"}, "top_eV": {"r²SCAN+rVV10": -0.45, "rev-vdW-DF2": -0.21, "optB88-vdW": -0.43, "HSE06-D3(BJ)": -0.4, "ωB97M-V": -0.56, "spread": "0.35 eV (78%)"}, "desorption_barrier_of_the_by_product_eV": "The products lie under 0.1 eV higher apart than where the path ended, which may be a strained state.", "vibrations": "calculated and estimated", "log10_prefactor_per_second_at_250_C": 10.1, "notes_on_the_results": {"doubts": ["Its saddle wasn't followed down to the reactants and the products.", "Other bonds changed too, or an inhibitor was pushed up, and the energies include that."]}}, "log10_rate_of_the_fastest_reaction_per_site_per_second": {"r²SCAN+rVV10": [-1.1, -2.2, -2.9], "rev-vdW-DF2": [-4.0, -4.5], "optB88-vdW": [-1.3, -2.2, -2.4], "HSE06-D3(BJ)": [-1.8, -2.7, -3.3], "ωB97M-V": [0.2, -1.1, -2.0]}, "other_reactions": [{"equation": "[C₆H₅N]H* + AlMe₂(OiPr) → [C₆H₅N]AlMe(OiPr)* + CH₄, where the inhibitor's group is in square brackets", "r²SCAN+rVV10": {"top_eV": -0.05}}]}}, "comparison": {"about": "These are calculated steps on ideal slabs, and no forecast of whether or where a film grows, even where the methods agree. A rule that we built on such steps called 22 of 50 published cases of selective deposition rightly (44%), where always saying “no selectivity” gets 25. What follows comes from the same states as the rates above. The precursor's uptake is how often an empty site gains it for at least a second. Where the bound molecule stays that long, every collision is assumed to count, less any that a calculated saddle before that state turns back. Otherwise it's the collisions times the chance of its likeliest reaction that leaves its central atom there. It has a range where a product can fall back or carry that atom off, or where the whole molecule, if it ignored its neighbours, would fill most sites but leaves within a second, as the further step that uses that state up takes a second or no time. Where r²SCAN+rVV10 has a by-product leave within that second, its calculated exit is the further step, and gives no range. By our own criterion the inhibitor stays where a lone molecule takes the layer's form within 100 s at 100 Pa, and then can't return to the gas within a second. A form that loses an H to a metal, or an acidic one to a bare metallic nitride's N or a metal's adsorbed O (whose hop to the metal is assumed), stays instead unless it's over 0.2 eV uphill in free energy, with that H adsorbed or gone as H₂ at 0.1 Pa, and always where we lack the H's energy. The layer is then taken to be complete, unless heat removes one of its molecules, or takes one over the top of a scission on a metal (other than a β hydrogen's), within a second, which may only thin it, and the precursor then has no rate. Nor has it where a form that wouldn't last crosses such a top, or loses one of two fragments other than H, sooner than it returns to the gas. Otherwise, where no form stays the surface is taken to be clean, though a few molecules may still break there, and where only another form does, whose layer wasn't calculated, the precursor has no rate. A layer is full by our own cut-off on what a further molecule gains, and a missing molecule's site is as it was before the inhibitor came. Further bonds, cross-links and reactions of a molecule's leftover ligands are left out, and only a few sorts of loss were searched. A form that has given off a by-product is assumed not to return, though on a hydroxylated oxide it might, by taking a neighbouring OH's proton.", "the_inhibitor's_fate": {"Ru(0001)": {"note": "These leave out its decomposition, which has no calculated rate.", "r²SCAN+rVV10": ["stays unless it decomposes", "stays unless it decomposes", "stays unless it decomposes"], "rev-vdW-DF2": ["stays unless it decomposes", "stays unless it decomposes", "stays unless it decomposes"], "optB88-vdW": ["stays unless it decomposes", "stays unless it decomposes", "stays unless it decomposes"]}, "Al₂O₃": {"r²SCAN+rVV10": ["reacts too slowly to stay", "thins or decomposes", "thins or decomposes"], "rev-vdW-DF2": ["reacts too slowly to stay", "reacts too slowly to stay", "reacts too slowly to stay"], "optB88-vdW": ["reacts too slowly to stay", "thins or decomposes", "thins or decomposes"], "HSE06-D3(BJ)": ["reacts too slowly to stay", "thins or decomposes", "thins or decomposes"], "ωB97M-V": ["reacts too slowly to stay", "reacts too slowly to stay", "thins or decomposes"]}}, "log10_of_the_precursor's_uptake_on_Ru(0001)_over_that_on_Al₂O₃": {"without the inhibitor": {"r²SCAN+rVV10": [0.0, 0.0, 0.0], "rev-vdW-DF2": [0.0, 0.0, 0.0], "optB88-vdW": [0.0, 0.0, 0.0], "spread": [0.0, 0.0, 0.0]}}, "at_250_C": {"the inhibitor": "By r²SCAN+rVV10, on Ru(0001) the inhibitor stays unless it decomposes, and on Al₂O₃ it thins or decomposes. On Ru(0001) one more molecule would still lower the free energy, by about 0.2 eV, so a real layer may be denser, and may block better. On Ru(0001) no rate is given for the layer's loss by heat. On Al₂O₃ heat removes a better-held molecule of the layer in about 10^-4 s (C₆H₆N* + H* → aniline, +1.1 eV). What that leaves can differ from the calculated gap. On Al₂O₃ H₂O removes a better-held molecule of the layer in very roughly 10^1 s (C₆H₆N* + H₂O → aniline + OH*, -0.2 eV). What that leaves can differ from the calculated gap. By rev-vdW-DF2 and ωB97M-V, on Al₂O₃ it reacts too slowly to stay.", "without the inhibitor": "By r²SCAN+rVV10, on Ru(0001) the precursor binds by 2.6 eV and stays, and is assumed to be taken up at every collision, which is an upper limit, as any barrier on its way in is left out. On Al₂O₃ the precursor binds by 2.7 eV and stays, and is assumed to be taken up at every collision, which is an upper limit, as any barrier on its way in is left out. Its calculated uptake is within tenfold on the two by all 3 methods. It's over 1 s⁻¹ on both by all 3 methods."}}}